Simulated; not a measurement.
{"material": "amorphous Zr₆₃Zn₃₇ oxide", "nominal_atomic_percent": {"O": 61.98, "Zn": 14.07, "Zr": 23.95}, "how_its_cells_were_made": "The learned potential PET-MAD-S 1.6 cooled 6 melts of about 100 atoms (starting temperature 3400 to 4000 K) at 76 to 89 K/ps, with its pressure corrected to DFT's, to 45% of their starting temperature, and then to 300 K in a few ps. VASP, in r²SCAN+rVV10 without spin, then relaxed each glass's atoms and volume at 0 K. Springs kept the hot anions from pairing. So fast a quench leaves more disorder than a real glass has, and the composition may really crystallise or unmix.", "cell": "Number 2 of 6. One cell's values scatter about the glass's.", "atoms_in_the_cell": {"O": 62, "Zn": 14, "Zr": 24}, "structure": {"method": "A learned potential's quench, last relaxed in r²SCAN+rVV10 by our DFT code.", "cubic_cell_side_angstrom": 10.773, "positions_angstrom": {"O": [[1.44, 8.29, 7.32], [5.1, 9.98, 10.03], [1.73, 10.02, 5.18], [6.87, 6.22, 6.86], [5.98, 4.81, 2.3], [7.43, 0.3, 8.51], [8.73, 4.3, 2.45], [7.04, 7.74, 9.04], [0.51, 1.72, 5.33], [1.79, 7.73, 3.78], [7.12, 2.48, 3.18], [1.81, 7.48, 0.26], [0.79, 4.36, 0.39], [8.15, 1.13, 5.43], [3.45, 5.92, 2.06], [6.26, 5.01, 10.55], [2.2, 3.37, 6.54], [1.67, 10.02, 2.19], [5.37, 2.41, 1.14], [5.09, 1.6, 9.28], [7.12, 7.5, 1.15], [4.45, 6.98, 10.15], [8.0, 4.26, 5.04], [5.55, 3.99, 8.15], [2.17, 1.97, 9.16], [5.25, 10.65, 1.93], [1.54, 5.9, 8.72], [8.98, 3.9, 10.42], [8.04, 2.78, 7.84], [5.74, 2.54, 5.7], [9.47, 8.57, 8.8], [2.38, 5.31, 4.93], [3.0, 1.02, 0.58], [9.59, 9.16, 6.2], [4.22, 0.4, 4.36], [7.77, 1.83, 0.2], [10.49, 6.51, 2.64], [3.94, 6.38, 7.72], [4.01, 9.16, 7.99], [5.25, 7.55, 2.99], [10.43, 9.19, 3.71], [4.01, 3.16, 3.56], [4.19, 8.2, 5.3], [3.36, 4.06, 0.11], [10.62, 3.94, 4.21], [7.0, 8.69, 6.59], [7.99, 7.14, 4.26], [1.9, 1.85, 3.06], [10.32, 0.62, 8.03], [2.65, 0.51, 7.29], [10.52, 1.16, 0.03], [9.75, 1.06, 2.92], [10.17, 6.63, 5.74], [5.2, 5.68, 4.84], [1.87, 9.69, 9.64], [9.15, 5.69, 8.01], [10.69, 3.25, 8.49], [5.45, 0.14, 6.79], [7.65, 10.01, 0.71], [9.69, 6.49, 10.72], [6.83, 9.56, 4.11], [10.13, 9.14, 0.88]], "Zn": [[1.82, 2.73, 0.1], [7.99, 4.51, 6.99], [8.82, 0.1, 6.9], [6.41, 9.11, 2.27], [2.6, 5.2, 7.01], [10.07, 5.07, 1.34], [1.22, 10.76, 0.45], [8.65, 9.18, 4.34], [2.28, 5.64, 0.42], [4.13, 4.01, 1.85], [0.3, 9.59, 8.42], [6.25, 0.55, 4.82], [4.76, 3.43, 9.86], [9.24, 0.22, 1.25]], "Zr": [[6.11, 0.62, 0.28], [9.4, 5.69, 4.12], [0.73, 0.28, 3.73], [1.75, 3.36, 4.55], [2.7, 7.66, 9.02], [3.37, 0.28, 9.24], [5.94, 3.88, 4.28], [10.51, 5.11, 9.35], [3.88, 1.24, 2.51], [8.93, 2.47, 4.13], [8.6, 8.15, 10.66], [9.24, 2.06, 9.46], [1.12, 1.9, 7.43], [0.78, 8.14, 1.93], [7.33, 3.65, 1.1], [5.69, 5.97, 8.61], [3.49, 6.69, 3.94], [0.64, 8.26, 5.46], [6.09, 9.5, 8.27], [6.22, 2.01, 7.56], [3.62, 10.06, 5.97], [8.63, 7.53, 7.27], [5.42, 6.49, 1.15], [6.18, 7.52, 5.06]]}}, "density": {"method": "The volume that VASP's r²SCAN+rVV10 gave after the learned potential's quench.", "known_error": "It was 4% from the measured density (root mean square) in 45 oxide glasses and dense films.", "g_per_cm3": 5.44}, "thermal_conductivity": {"method": "Calculated by the harmonic theory of Allen and Feldman, in r²SCAN+rVV10 without spin, by our plane-wave PAW DFT code. That relaxed the cell's atoms again at its volume, to 0.003 eV/Å, and found its force constants by perturbation theory, at 500 eV and Γ. They were interpolated to 4×4×4 wavevectors, with the long-ranged forces of the Born charges. A mode's diffusivity sums its couplings to the others by the heat flux, and we gave that sum's delta function a Gaussian's standard deviation of 1 meV, which is four spacings of the lower half of the modes. The modes have Bose–Einstein statistics, and the structure is frozen at every temperature. Anharmonicity, the long free paths of sound waves, any electrons' heat and a film's interfaces are left out.", "known_error": "It usually reads low, and it failed its check on films. For about 55 bulk oxide glasses at room temperature, it gave a median 0.8 of the measured value, and 0.65 to 1.1 for eight in ten. About a quarter of those were measured as diffusivities, which we multiplied by our own heat capacities. For 19 oxide and nitride films the median was 0.8 too, but that range was 0.5 to 1.6, and it predicted the changes between one laboratory's films no better than assuming none. In–Zn and In–Ga–Zn oxides read 0.45 to 0.75, and no oxide of Hf or Zr could be checked. Other temperatures are nearly unchecked, and the cold values can be much lower still, as Si₃N₄'s was at 100 K.", "at_300_k_w_per_m_k": 0.992, "along_x_y_and_z_at_300_k_w_per_m_k": [0.924, 1.08, 0.971], "by_temperature_w_per_m_k": {"100 K": 0.505, "150 K": 0.703, "200 K": 0.838, "250 K": 0.929, "300 K": 0.992, "400 K": 1.07, "500 K": 1.11, "600 K": 1.13}}, "dielectric_response": {"method": "Perturbation theory in r²SCAN+rVV10 by our DFT code, on a shifted 2×2×2 mesh, with the ions' part from the harmonic modes at Γ. One soft mode can dominate that part in a cell.", "known_error": "These weren't themselves checked against measurements. In 356 oxide cells both constants were a median 2% above those of a method in VASP, whose static constant erred by about 25% against measured oxides. That one was 1.6 to 1.8 times too high for five of nine films with much La or Zr, and only 0.4 to 0.6 of the four highest measured constants, those of Nb₂O₅, SrTa₂O₆, LaLuO₃ and a bismuth borate.", "electronic_dielectric_constant": 4.48, "static_dielectric_constant": 23.0, "mean_born_charges_e": {"O": -2.51, "Zn": 2.19, "Zr": 5.2}}, "run_times": ["r²SCAN+rVV10 relaxation, perturbation theory with a field and Allen–Feldman sums in our DFT code (100 atoms): 368 s on 16 vCPUs (AMD EPYC)."]}